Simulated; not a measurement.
{"material": "amorphous Si₆₀Al₂₉Zn₁₁ oxide", "family": "silicate glasses and oxynitrides", "design": {"base": "Si", "second": "Al", "second_percent": 29, "third": "Zn", "third_percent": 11, "fourth": null, "fourth_percent": 0, "nitrogen": 0}, "nominal_atomic_percent": {"Al": 10.56, "O": 63.57, "Si": 21.86, "Zn": 4.01}, "method": "One cell of this glass, which learned potentials quenched from the melt and DFT then relaxed. One cell's values scatter about the glass's. Springs kept the hot anions from pairing. So fast a quench leaves more disorder than a real glass has, and the composition may really crystallise or unmix. VASP then calculated the cells in r²SCAN+rVV10 at one k-point, without spin. A cell counts as relaxed if no force is over 0.15 eV/Å. A learned potential proposes how the ions follow a strain or a field, and directions in which it slides are pinned. That can leave one cell's modulus a fifth too high. The moduli are Voigt's averages, an upper bound. Neighbours are counted within 1.32 times the cation's usual distance to its three nearest anions, and their means are over the cations. The mean bond length averages each kind of bond's median. The formation energy is from the elements' crystals and molecules, whose runs had their own cutoff and k-meshes, with no correction. The electrons' responses are plain r²SCAN's. The spectrum is of independent electrons on a finer mesh, with the empty bands raised by HSE06's shift. Tauc's line is fitted where α is 30,000 to 200,000 per cm, and no gap is given where it ends well below the cells' lowest transitions. The index is at 633 nm, from ε∞ in a finite field, with that spectrum's dispersion.", "check_against_measurements": {"summary": "Against measurements on dense films and bulk glasses of oxides and oxynitrides, this method's mean error, and its root-mean-square error in a change, were: density 1% low and 5% (45 cases); Young's modulus 18% low and 21% (29 cases); index 1% high and 3% (34 cases); dielectric constant κ 3% low and 37% (76 cases); Tauc gap 13% low and 23% (31 cases, and 1 with no value). Over amorphous materials of all sorts, they were 1% high and 2% for 50 bond lengths, and 1% high and 13% for 53 coordination numbers. No formation energy or thermal conductivity was compared.", "properties": {"density": {"bar": "met", "least_change_taken_as_resolved": "12%"}, "Young's modulus": {"bar": "missed, with an error in a change of 21% (23% among films), against a bar of 11% and 64% for predicting no change", "least_change_taken_as_resolved": "26%"}, "refractive index": {"bar": "missed, with an error in a change of 4.1% among films, against a bar of 3.5% and 19% for predicting no change", "least_change_taken_as_resolved": "7%"}, "dielectric constant κ": {"bar": "missed, with an error in a change of 37% (45% among films), against a bar of 15% and 90% for predicting no change", "least_change_taken_as_resolved": "57%"}, "Tauc gap": {"bar": "missed, with an error in a change of 23%, against a bar of 9% and 39% for predicting no change", "least_change_taken_as_resolved": "26%"}, "mean bond length": {"bar": "missed, with an error in a change of 2.7% among films, against a bar of 2% and 22% for predicting no change", "least_change_taken_as_resolved": "4%"}, "mean coordination number": {"bar": "missed, with an error in a change of 13% (15% among films), against a bar of 10% and 69% for predicting no change", "least_change_taken_as_resolved": "17%"}}}, "atoms_in_the_cell": {"Al": 10, "O": 63, "Si": 22, "Zn": 4}, "density_g_per_cm3": 2.452, "youngs_modulus_gpa": 74.595, "mean_coordination": 4.028, "mean_bond_length_angstrom": 1.707, "formation_energy_ev_per_atom": -2.894, "bulk_modulus_gpa": 51.387, "shear_modulus_gpa": 29.647, "failures": [], "structure_from_the_learned_potential": {"cubic_cell_side_angstrom": 11.354, "positions_angstrom": {"Al": [[2.896, 10.655, 3.449], [6.196, 7.531, 10.922], [10.5, 10.972, 0.212], [6.66, 2.76, 4.476], [11.217, 3.484, 8.205], [3.819, 5.446, 6.377], [3.378, 7.077, 1.236], [7.39, 1.857, 9.243], [0.5, 0.378, 8.942], [2.753, 3.984, 1.177]], "O": [[4.369, 9.809, 2.848], [3.226, 3.593, 2.856], [0.095, 9.489, 0.493], [6.933, 10.663, 2.69], [9.706, 3.372, 7.378], [1.179, 3.22, 7.117], [10.502, 10.769, 9.704], [4.883, 4.691, 9.655], [5.391, 10.874, 0.617], [4.065, 8.322, 5.247], [2.388, 2.444, 5.032], [2.473, 8.46, 0.863], [7.206, 0.274, 10.029], [6.344, 7.908, 3.968], [8.624, 8.783, 2.767], [9.554, 1.483, 5.496], [7.375, 2.88, 6.048], [1.455, 9.979, 2.76], [0.054, 4.889, 9.152], [3.501, 2.444, 9.282], [9.486, 11.223, 3.406], [1.677, 3.088, 0.221], [10.456, 7.364, 9.198], [2.05, 0.207, 9.711], [3.323, 0.643, 7.405], [2.178, 5.699, 1.327], [10.42, 3.4, 0.08], [0.145, 2.104, 9.416], [4.9, 5.854, 4.991], [7.787, 6.365, 2.424], [8.285, 4.046, 1.332], [10.348, 2.377, 3.112], [6.34, 8.462, 1.398], [6.087, 9.256, 10.105], [6.64, 7.149, 9.23], [4.435, 6.855, 11.188], [7.77, 1.828, 3.552], [8.055, 2.954, 10.336], [9.123, 4.592, 3.769], [3.711, 6.833, 7.387], [8.955, 10.669, 0.9], [5.396, 8.866, 7.494], [2.383, 5.023, 5.535], [6.593, 5.866, 0.139], [6.547, 4.217, 3.385], [2.811, 9.387, 7.307], [4.881, 2.359, 4.587], [8.404, 1.236, 7.909], [4.279, 3.921, 7.218], [4.436, 4.392, 0.851], [0.066, 1.011, 0.442], [9.123, 5.383, 10.448], [11.34, 6.297, 0.044], [4.213, 6.854, 2.798], [7.931, 9.282, 8.079], [2.577, 10.884, 5.156], [11.314, 4.841, 2.34], [4.66, 0.042, 9.554], [0.494, 7.514, 2.269], [5.949, 2.458, 8.544], [3.231, 0.947, 2.922], [0.133, 3.978, 4.793], [0.826, 11.183, 7.313]], "Si": [[10.567, 5.962, 9.97], [3.423, 2.254, 3.757], [0.289, 2.426, 11.101], [1.467, 3.728, 5.642], [3.362, 0.838, 9.089], [8.759, 2.301, 6.669], [8.529, 10.386, 2.421], [5.156, 5.314, 11.103], [5.653, 10.022, 1.951], [1.139, 8.909, 1.644], [10.582, 3.94, 3.482], [7.322, 7.847, 2.684], [2.275, 10.809, 6.705], [9.278, 1.402, 3.895], [8.914, 3.961, 11.194], [5.863, 10.851, 10.438], [4.852, 7.329, 4.258], [6.601, 8.583, 8.539], [7.925, 4.785, 2.688], [4.702, 3.41, 8.726], [3.978, 8.331, 6.906], [0.552, 6.085, 1.513]], "Zn": [[4.73, 4.869, 3.137], [8.746, 10.804, 8.667], [3.92, 2.172, 6.38], [11.041, 8.764, 10.111]]}}, "structure_relaxed_by_dft": {"cubic_cell_side_angstrom": 11.347, "positions_angstrom": {"Al": [[2.889, 10.655, 3.441], [6.191, 7.531, 10.923], [10.485, 10.965, 0.213], [6.656, 2.752, 4.467], [11.218, 3.486, 8.202], [3.819, 5.438, 6.372], [3.372, 7.077, 1.238], [7.39, 1.855, 9.227], [0.496, 0.387, 8.932], [2.746, 3.981, 1.18]], "O": [[4.352, 9.797, 2.84], [3.21, 3.594, 2.859], [0.082, 9.483, 0.499], [6.925, 10.639, 2.709], [9.709, 3.377, 7.373], [1.186, 3.215, 7.118], [10.505, 10.755, 9.7], [4.889, 4.689, 9.655], [5.403, 10.879, 0.624], [4.059, 8.316, 5.245], [2.385, 2.428, 5.029], [2.464, 8.458, 0.863], [7.205, 0.276, 10.012], [6.339, 7.904, 3.961], [8.625, 8.77, 2.742], [9.559, 1.491, 5.488], [7.371, 2.873, 6.038], [1.442, 9.981, 2.766], [0.062, 4.892, 9.147], [3.504, 2.443, 9.286], [9.482, 11.206, 3.409], [1.674, 3.091, 0.216], [10.436, 7.372, 9.193], [2.041, 0.211, 9.707], [3.325, 0.644, 7.404], [2.179, 5.697, 1.324], [10.411, 3.404, 0.081], [0.136, 2.108, 9.411], [4.905, 5.846, 4.993], [7.781, 6.352, 2.427], [8.275, 4.036, 1.329], [10.353, 2.368, 3.097], [6.332, 8.456, 1.393], [6.087, 9.251, 10.108], [6.643, 7.144, 9.235], [4.431, 6.851, 11.186], [7.771, 1.822, 3.544], [8.048, 2.947, 10.327], [9.115, 4.573, 3.771], [3.691, 6.824, 7.382], [8.934, 10.675, 0.896], [5.377, 8.856, 7.503], [2.396, 5.003, 5.517], [6.594, 5.864, 0.147], [6.539, 4.202, 3.378], [2.795, 9.384, 7.304], [4.88, 2.35, 4.576], [8.414, 1.24, 7.9], [4.276, 3.917, 7.214], [4.433, 4.387, 0.86], [0.059, 1.011, 0.444], [9.114, 5.384, 10.441], [11.331, 6.301, 0.045], [4.213, 6.851, 2.794], [7.914, 9.299, 8.072], [2.601, 10.889, 5.149], [11.304, 4.835, 2.333], [4.654, 0.035, 9.552], [0.497, 7.508, 2.277], [5.947, 2.453, 8.536], [3.228, 0.947, 2.9], [0.136, 3.968, 4.788], [0.826, 11.197, 7.303]], "Si": [[10.561, 5.965, 9.963], [3.417, 2.248, 3.751], [0.284, 2.428, 11.095], [1.469, 3.716, 5.638], [3.359, 0.835, 9.087], [8.761, 2.309, 6.659], [8.52, 10.378, 2.42], [5.157, 5.311, 11.104], [5.646, 10.012, 1.954], [1.132, 8.907, 1.649], [10.579, 3.932, 3.476], [7.319, 7.836, 2.678], [2.274, 10.809, 6.695], [9.282, 1.399, 3.888], [8.904, 3.96, 11.186], [5.863, 10.846, 10.434], [4.85, 7.319, 4.261], [6.595, 8.576, 8.537], [7.919, 4.773, 2.688], [4.703, 3.412, 8.723], [3.961, 8.325, 6.905], [0.554, 6.082, 1.512]], "Zn": [[4.727, 4.864, 3.12], [8.751, 10.804, 8.662], [3.933, 2.166, 6.379], [11.044, 8.766, 10.103]]}}, "run_times": ["melt and quench on the learned potential PET-MAD-S 1.6 (with VASP's single points, to correct its pressure), 6 runs (96 to 104 atoms): 3,369 to 7,773 s each on 4 vCPUs (AMD EPYC, Intel Xeon).", "r²SCAN+rVV10 relaxation in VASP, 6 runs (96 to 104 atoms): 525 to 1,371 s each on 16 vCPUs (AMD EPYC, Intel Xeon).", "r²SCAN response to a field in VASP, 4 runs (96 to 104 atoms): 1,033 to 1,307 s each on 16 vCPUs (AMD EPYC).", "r²SCAN response to a field in VASP (again, by damped steps, as the Born charges had missed their sum rule), 3 runs (96 to 104 atoms): 1,748 to 2,086 s each on 16 vCPUs (AMD EPYC).", "r²SCAN+rVV10 force constants in VASP, 4 runs (96 to 104 atoms): 772 to 1,143 s each on 16 vCPUs (AMD EPYC).", "r²SCAN+rVV10 elastic constants in VASP, 6 runs (96 to 104 atoms): 1,312 to 1,865 s each on 16 vCPUs (AMD EPYC, Intel Xeon).", "HSE06 levels in VASP, 4 runs (96 to 104 atoms): 100 to 206 s each on 16 vCPUs (AMD EPYC, Intel Xeon).", "r²SCAN optical spectrum in VASP, 4 runs (96 to 104 atoms): 429 to 729 s each on 16 vCPUs (AMD EPYC)."]}